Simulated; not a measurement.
{"formula": "La5C2Cl9", "space_group": "P-1", "property": "orbital make-up of the electronic states", "method": {"name": "r²SCAN, with Löwdin's projections of the states", "program": "our DFT code", "known_error": "In our tests on 61 crystals, our DFT code and VASP agreed within 0.05 eV on a centre and 1 point on a share nine times in ten, but another choice of orbitals often changes a share by 10 to 60% of itself, and typically moves a centre by 0.1 eV, or by 0.3 for an early metal's d and 0.7 for a metal's p."}, "notes": ["Our DFT code projects the states on free atoms' orbitals, made orthogonal by Löwdin's method, and our own script averages over energy, so counts and shares are approximate.", "A shell's centre is the mean energy of the middle 80% of its filled states, over all its element's atoms, and its marks are the means around their 10% and 90% points. Its count includes its share of the bonds, so a formally empty shell has one too.", "Energies are from the valence-band top, and states are counted down to −12 eV, or −17 for La 5d, C 2p and Cl 3p. A shell may have gaps between its marks, so its centre is a mean and needn't be a level. Weight in a distant band can pull a mark far out, and the centre too.", "The shares of the highest filled and the lowest empty state are means over any states that are degenerate with them. Those within 0.3 eV can differ, since a flatter band nearby can outweigh that state.", "The rest of the states lies in shells that aren't named, such as most elements' outer s, or in no orbital, as between the atoms. Most metals' empty p shells aren't projected on, so their neighbours' counts and shares take in part of that weight.", "The d shell of La is wide enough to take in part of the neighbours' states, so its weight in the filled states can be too high.", "The f shell of La is empty in the free atom, so its count is mixed in from other states, and its weight in the filled states depends much on the projection.", "r²SCAN puts the empty f levels of La too low, so their share of the lowest empty states can be too high.", "The remaining notes are on the crystal's structure and ground state.", "The gap of a halide in r²SCAN is typically 25 to 35% too narrow, by our tests."], "values": {"filled_shells": {"La 5d": {"electrons_per_atom": 1.6, "centre_eV": null, "lower_mark_eV": null, "upper_mark_eV": -0.1}, "La 4f": {"electrons_per_atom": 0.2, "centre_eV": -2.37, "lower_mark_eV": -5.2, "upper_mark_eV": -0.1}, "C 2p": {"electrons_per_atom": 3.1, "centre_eV": -2.4, "lower_mark_eV": null, "upper_mark_eV": -0.1}, "Cl 3p": {"electrons_per_atom": 5.4, "centre_eV": -4.46, "lower_mark_eV": -5.5, "upper_mark_eV": -3.4}}, "shares_within_0.3_eV_of_the_valence_band_top_percent": {"La 5d": 47, "C 2p": 36, "La 4f": 10, "Cl 3p": 5, "the rest": 2}, "shares_within_0.3_eV_of_the_conduction_band_bottom_percent": {"La 5d": 49, "La 4f": 42, "Cl 3p": 3, "C 2p": 1, "the rest": 6}, "shares_of_the_highest_filled_state_percent": {"La 5d": 43, "C 2p": 38, "La 4f": 11, "Cl 3p": 5, "the rest": 3}, "shares_of_the_lowest_empty_state_percent": {"La 5d": 55, "La 4f": 34, "Cl 3p": 3, "C 2p": 2, "the rest": 7}}, "structure": {"cell": {"a": 8.697, "b": 8.742, "c": 12.035, "alpha": 84.74, "beta": 85.6, "gamma": 61.34}, "sites": [["La", "2i", 0.1039, 0.2025, 0.5064], ["La", "2i", 0.1275, 0.7678, 0.7708], ["La", "2i", 0.2058, 0.1818, 0.9934], ["La", "2i", 0.2333, 0.4201, 0.2423], ["La", "2i", 0.3908, 0.9006, 0.283], ["C", "2i", 0.1442, 0.1951, 0.3115], ["C", "2i", 0.1734, 0.1855, 0.1898], ["Cl", "1a", 0, 0, 0], ["Cl", "1f", 0.5, 0, 0.5], ["Cl", "2i", 0.0809, 0.8378, 0.27], ["Cl", "2i", 0.1583, 0.3731, 0.7579], ["Cl", "2i", 0.1742, 0.5519, 0.0053], ["Cl", "2i", 0.2154, 0.8301, 0.5322], ["Cl", "2i", 0.2194, 0.4601, 0.4783], ["Cl", "2i", 0.3924, 0.9159, 0.7765], ["Cl", "2i", 0.4585, 0.8244, 0.0517], ["Cl", "2i", 0.4874, 0.4865, 0.7307]], "relaxed_in": "r²SCAN", "starting_structure": "a measured one from the Crystallography Open Database"}, "ground_state": {"method": "r²SCAN", "program": "our DFT code", "energy_above_hull_meV_per_atom": 0, "magnetic_order": "none"}, "notes_on_the_results": {"notes": ["Part of La 5d lies far down, among the s bands, which pull its lower mark down to −10.5 eV, and can pull its centre too, which comes out at −3.75 eV, so neither is given as a value.", "Part of C 2p lies far down, among the s bands, which pull its lower mark down to −8.3 eV, so that isn't given as a value."]}, "run_times": {"this_property": ["Our DFT code, r²SCAN single point with density of states (32 atoms, 48 k-points, 320-point k-mesh for the density of states): 3.3 min on 16 vCPUs (AMD EPYC)."]}}